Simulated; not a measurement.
{"material": "amorphous Mg₁O₀.₈₆N₀.₁ on SiGe", "family": "amorphous insulators on silicon, germanium and other cubic channels", "design": {"channel": "SiGe", "host": "Mg", "guest": null, "share": 0.2, "nitrogen": 0.1}, "what": "one periodic stack of amorphous Mg₁O₀.₈₆N₀.₁ and SiGe(001), with two interfaces", "formula": "Mg81Ge44N10O82Si44", "method": "A stack is periodic, with two abrupt interfaces on SiGe(001), and has no native oxide, interlayer, hydrogen or fixed charge. The insulator has just enough extra anions to take the electrons of the faces' cut bonds. The channel is an unstrained, ordered cell of eight atoms, and not a random alloy. The insulator was melted and quenched between the faces by the learned potential PET-MAD, with every mass set to 25 u, under restraints that keep the channel whole, its back bonds free of anions, the anions apart and the film unpolarised. Then r²SCAN relaxed it for up to about eight steps at one k-point, with the channel's inner planes held, and lined up the two sides by the potentials at their atoms. The insulator's edges are medians over 6 cells of the glass alone, which PET-MAD quenched and r²SCAN relaxed. They are from PBE0 with 1/ε∞ of exact exchange, in one snapshot of PET-MAD's zero-point and 300 K vibrations. The channel's edges are HSE06's at r²SCAN's lattice, with the valence edge raised as spin–orbit coupling raises r²SCAN's. The code is our DFT code, but for the channel's lattice and spin–orbit shift and the glass's ε∞, which are VASP's.", "check_against_measurements": {"summary": "This method failed its check, against internal photoemission from one group on 12 channels and photoemission from seven groups on silicon. Between channels, a change in the insulator's conduction edge over the channel's valence edge was 0.68 eV off (root mean square), where 0.5 was allowed and predicting no change gives 0.70. A change of insulator was 0.69 eV off for electrons, against 0.64, and 0.87 for holes, against 0.92. Without silica, both were about twice as far off as predicting no change. Against internal photoemission, the conduction edges of insulators other than silica lay 0.5 eV too low on silicon, on average, and 0.5 eV too high on germanium. Barriers for holes were 0.7 eV too high on average, and Al₂O₃'s and HfO₂'s on silicon 0.9 to 2.3 eV too high. Nine of the alloy channels weren't compared, SiGe among them. The channel's gap, which the barrier for electrons subtracts, is unchecked, as are the density, the permittivity and the bonds.", "properties": {}}, "caveats": ["The potential feels no long-range field, and it sets where the ions near the interface end up, and so the interface's dipole. Melting eight pairs again in r²SCAN moved their mean barriers by up to 0.7 eV, and the standard errors leave that out.", "A stack has a gap if r²SCAN gives it over 0.3 eV at its one k-point. The others are averaged in, and the mean is unsound if they are the majority.", "By our own rule, a cell is partly crystallised if its cations' strongest Bragg peak is over half a perfect crystal's. Glassy ones have 0.15 to 0.4 of it, and some lie between.", "The hybrid's gaps of these glasses can miss those of real films by about 2 eV either way. Silica's is 9.9 eV against a measured 8.9 (Afanas'ev and Stesmans, 2000)."], "this_stack": {"electron_barrier_ev": 0.627, "hole_barrier_ev": 2.678, "r2scan_gap_at_one_k_point_ev": 0.949}, "mean_of_all_stacks": {"electron_barrier_ev": 1.463, "hole_barrier_ev": 1.841, "percent_with_a_gap": 70.0}, "partly_crystallised": false, "strongest_bragg_peak_of_the_cations": 0.277, "mean_atom_of_the_channel_faces": {"bonds_to_insulator_anions": 2.125, "bonds_to_insulator_cations": 0.25, "bonds_along_the_face": 0.0, "share_with_under_four_bonds": 0.0}, "largest_force_left_ev_angstrom": 0.079, "quench_ps": 13.8, "structure_from_learned_potential": {"lattice_angstrom": [[11.106, 0.0, 0.0], [0.0, 11.106, 0.0], [0.0, 0.0, 32.653]], "sites_fractional": [["Si", 0.0182, 0.0122, 0.4244], ["Ge", 0.2343, 0.2111, 0.4243], ["Si", 0.9969, 0.4605, 0.44], ["Ge", 0.2408, 0.7733, 0.4251], ["Si", 0.4712, 0.9548, 0.4261], ["Ge", 0.7603, 0.2731, 0.4291], ["Si", 0.5162, 0.5192, 0.4253], ["Ge", 0.7351, 0.732, 0.4208], ["Si", 0.1191, 0.3696, 0.3857], ["Ge", 0.389, 0.1146, 0.3841], ["Si", 0.1138, 0.8794, 0.378], ["Ge", 0.3706, 0.6263, 0.3852], ["Si", 0.6176, 0.3767, 0.3835], ["Ge", 0.8774, 0.1279, 0.3859], ["Si", 0.6113, 0.8676, 0.3813], ["Ge", 0.8928, 0.6103, 0.3837], ["Si", 0.0006, 0.2493, 0.341], ["Ge", 0.25, 0.002, 0.3397], ["Si", 0.9976, 0.7463, 0.3391], ["Ge", 0.2438, 0.4977, 0.3423], ["Si", 0.503, 0.2477, 0.3412], ["Ge", 0.7448, 0.0007, 0.3427], ["Si", 0.4956, 0.7435, 0.3393], ["Ge", 0.748, 0.5018, 0.3408], ["Si", 0.1223, 0.125, 0.2976], ["Ge", 0.3778, 0.375, 0.2976], ["Si", 0.1223, 0.625, 0.2976], ["Ge", 0.3778, 0.875, 0.2976], ["Si", 0.6223, 0.125, 0.2976], ["Ge", 0.8778, 0.375, 0.2976], ["Si", 0.6223, 0.625, 0.2976], ["Ge", 0.8778, 0.875, 0.2976], ["Si", 0.0027, 0.0, 0.2551], ["Ge", 0.2472, 0.25, 0.2551], ["Si", 0.0027, 0.5, 0.2551], ["Ge", 0.2472, 0.75, 0.2551], ["Si", 0.5027, 0.0, 0.2551], ["Ge", 0.7472, 0.25, 0.2551], ["Si", 0.5027, 0.5, 0.2551], ["Ge", 0.7472, 0.75, 0.2551], ["Si", 0.1223, 0.375, 0.2126], ["Ge", 0.3778, 0.125, 0.2126], ["Si", 0.1223, 0.875, 0.2126], ["Ge", 0.3778, 0.625, 0.2126], ["Si", 0.6223, 0.375, 0.2126], ["Ge", 0.8778, 0.125, 0.2126], ["Si", 0.6223, 0.875, 0.2126], ["Ge", 0.8778, 0.625, 0.2126], ["Si", 0.0027, 0.25, 0.1701], ["Ge", 0.2472, 0.0, 0.1701], ["Si", 0.0027, 0.75, 0.1701], ["Ge", 0.2472, 0.5, 0.1701], ["Si", 0.5027, 0.25, 0.1701], ["Ge", 0.7472, 0.0, 0.1701], ["Si", 0.5027, 0.75, 0.1701], ["Ge", 0.7472, 0.5, 0.1701], ["Si", 0.1223, 0.125, 0.1275], ["Ge", 0.3778, 0.375, 0.1275], ["Si", 0.1223, 0.625, 0.1275], ["Ge", 0.3778, 0.875, 0.1275], ["Si", 0.6223, 0.125, 0.1275], ["Ge", 0.8778, 0.375, 0.1275], ["Si", 0.6223, 0.625, 0.1275], ["Ge", 0.8778, 0.875, 0.1275], ["Si", 0.0116, 0.9992, 0.0837], ["Ge", 0.2461, 0.2457, 0.0841], ["Si", 0.0025, 0.5049, 0.0845], ["Ge", 0.2508, 0.7501, 0.082], ["Si", 0.513, 0.9949, 0.0837], ["Ge", 0.7511, 0.2422, 0.0851], ["Si", 0.4973, 0.5098, 0.0848], ["Ge", 0.7499, 0.7458, 0.0826], ["Si", 0.1174, 0.3762, 0.0434], ["Ge", 0.3918, 0.1283, 0.0425], ["Si", 0.1368, 0.885, 0.0373], ["Ge", 0.3948, 0.6471, 0.0362], ["Si", 0.6203, 0.3756, 0.0482], ["Ge", 0.8905, 0.1234, 0.0411], ["Si", 0.6136, 0.8537, 0.0387], ["Ge", 0.895, 0.6339, 0.0367], ["Si", 0.9778, 0.2803, 0.9978], ["Ge", 0.2987, 0.9919, 0.9937], ["Si", 0.004, 0.7873, 0.9913], ["Ge", 0.2598, 0.4946, 0.0038], ["Si", 0.4816, 0.2847, 0.0026], ["Ge", 0.774, 0.9665, 0.0048], ["Si", 0.4695, 0.7542, 0.9661], ["Ge", 0.7592, 0.4791, 0.0053], ["O", 0.5119, 0.0255, 0.6944], ["Mg", 0.4399, 0.8522, 0.5011], ["O", 0.3314, 0.1788, 0.666], ["O", 0.3665, 0.5014, 0.8121], ["Mg", 0.8377, 0.0395, 0.9089], ["O", 0.548, 0.9729, 0.4685], ["O", 0.6181, 0.5366, 0.7823], ["Mg", 0.8083, 0.2188, 0.5327], ["Mg", 0.8374, 0.511, 0.6903], ["Mg", 0.4944, 0.1164, 0.6423], ["O", 0.9703, 0.2781, 0.5402], ["Mg", 0.9703, 0.4583, 0.523], ["Mg", 0.6081, 0.9463, 0.922], ["O", 0.763, 0.8288, 0.6717], ["O", 0.0852, 0.3946, 0.4762], ["Mg", 0.7207, 0.6796, 0.6398], ["Mg", 0.578, 0.4789, 0.728], ["Mg", 0.7755, 0.5999, 0.7979], ["Mg", 0.9379, 0.3513, 0.5973], ["Mg", 0.4041, 0.1724, 0.9166], ["Mg", 0.5413, 0.726, 0.7062], ["Mg", 0.9491, 0.982, 0.7241], ["Mg", 0.4486, 0.4004, 0.8524], ["O", 0.2867, 0.2673, 0.4749], ["O", 0.0522, 0.2409, 0.627], ["Mg", 0.2372, 0.2777, 0.6289], ["Mg", 0.9731, 0.8232, 0.7889], ["Mg", 0.5191, 0.754, 0.5978], ["Mg", 0.3246, 0.5942, 0.6963], ["O", 0.0789, 0.7521, 0.9503], ["N", 0.8897, 0.5659, 0.7471], ["O", 0.9653, 0.9995, 0.7831], ["Mg", 0.7077, 0.7319, 0.534], ["Mg", 0.9761, 0.7627, 0.6673], ["O", 0.1574, 0.7233, 0.5936], ["Mg", 0.1233, 0.5646, 0.6305], ["O", 0.8892, 0.8735, 0.9773], ["O", 0.5642, 0.5056, 0.8865], ["O", 0.4075, 0.4492, 0.7121], ["Mg", 0.6224, 0.9952, 0.5783], ["O", 0.0012, 0.8439, 0.8509], ["Mg", 0.1818, 0.9524, 0.4897], ["Mg", 0.1725, 0.3557, 0.9247], ["N", 0.1519, 0.6533, 0.6844], ["N", 0.3522, 0.8777, 0.4452], ["O", 0.2762, 0.5511, 0.5241], ["Mg", 0.6178, 0.0955, 0.5005], ["N", 0.7726, 0.2194, 0.8956], ["Mg", 0.4825, 0.9692, 0.7512], ["O", 0.9582, 0.8085, 0.7256], ["O", 0.8432, 0.3419, 0.9846], ["O", 0.84, 0.6644, 0.8906], ["Mg", 0.4705, 0.6389, 0.7935], ["O", 0.1949, 0.0259, 0.6007], ["Mg", 0.7117, 0.2232, 0.953], ["O", 0.8224, 0.457, 0.8321], ["O", 0.6723, 0.5101, 0.9607], ["O", 0.6235, 0.8523, 0.7405], ["N", 0.1263, 0.1019, 0.4471], ["Mg", 0.9984, 0.1666, 0.7714], ["Mg", 0.4566, 0.6743, 0.879], ["Mg", 0.3479, 0.0057, 0.5719], ["N", 0.4027, 0.6459, 0.9396], ["O", 0.7806, 0.7491, 0.474], ["O", 0.2937, 0.6999, 0.8623], ["O", 0.0434, 0.493, 0.579], ["Mg", 0.81, 0.9258, 0.6238], ["O", 0.5906, 0.2912, 0.832], ["O", 0.5986, 0.7783, 0.9402], ["O", 0.3096, 0.9659, 0.7594], ["O", 0.6979, 0.8227, 0.5875], ["Mg", 0.2402, 0.7665, 0.6453], ["O", 0.6888, 0.0686, 0.6293], ["O", 0.5918, 0.5867, 0.6099], ["O", 0.8343, 0.3326, 0.6723], ["Mg", 0.7686, 0.2421, 0.7237], ["Mg", 0.0966, 0.1543, 0.5753], ["O", 0.5013, 0.4143, 0.5568], ["O", 0.0483, 0.2554, 0.9558], ["Mg", 0.2249, 0.6393, 0.9179], ["O", 0.6369, 0.5975, 0.4402], ["O", 0.0051, 0.0681, 0.8955], ["N", 0.3496, 0.2199, 0.7604], ["O", 0.3161, 0.3103, 0.8856], ["Mg", 0.7851, 0.7442, 0.73], ["Mg", 0.0017, 0.7322, 0.898], ["O", 0.7135, 0.2307, 0.4793], ["Mg", 0.2163, 0.4458, 0.5668], ["O", 0.0664, 0.0453, 0.5292], ["O", 0.971, 0.5786, 0.4702], ["Mg", 0.0869, 0.8916, 0.5791], ["Mg", 0.4562, 0.555, 0.5227], ["O", 0.0503, 0.3628, 0.8805], ["Mg", 0.1737, 0.0292, 0.9056], ["O", 0.5352, 0.2456, 0.9574], ["Mg", 0.7076, 0.3716, 0.7917], ["O", 0.2797, 0.4562, 0.623], ["Mg", 0.5703, 0.2646, 0.5758], ["O", 0.5051, 0.0524, 0.8902], ["O", 0.52, 0.7216, 0.5327], ["Mg", 0.7005, 0.3761, 0.8732], ["Mg", 0.5154, 0.2061, 0.7852], ["Mg", 0.9627, 0.2044, 0.6768], ["O", 0.1132, 0.1766, 0.8136], ["O", 0.4412, 0.4824, 0.466], ["O", 0.9579, 0.9289, 0.4603], ["Mg", 0.6806, 0.4816, 0.5716], ["O", 0.1412, 0.7336, 0.7839], ["O", 0.469, 0.9413, 0.6094], ["Mg", 0.0443, 0.0235, 0.8381], ["Mg", 0.645, 0.8719, 0.8027], ["Mg", 0.4954, 0.4862, 0.9443], ["O", 0.2749, 0.0848, 0.9492], ["O", 0.1355, 0.4399, 0.7926], ["O", 0.1548, 0.7641, 0.4738], ["Mg", 0.436, 0.2755, 0.7055], ["Mg", 0.1665, 0.3206, 0.8392], ["O", 0.5436, 0.2913, 0.6366], ["O", 0.2318, 0.2693, 0.5618], ["O", 0.3873, 0.3904, 0.9853], ["Mg", 0.9718, 0.7541, 0.4801], ["O", 0.7598, 0.0456, 0.536], ["Mg", 0.375, 0.2459, 0.5271], ["Mg", 0.2658, 0.0939, 0.7177], ["Mg", 0.9552, 0.2376, 0.9019], ["O", 0.8244, 0.0908, 0.7018], ["Mg", 0.4647, 0.4586, 0.62], ["O", 0.3984, 0.6997, 0.7407], ["Mg", 0.7182, 0.2436, 0.638], ["N", 0.8055, 0.5639, 0.5385], ["Mg", 0.4275, 0.944, 0.8486], ["O", 0.4227, 0.7325, 0.6556], ["O", 0.8593, 0.398, 0.4474], ["O", 0.4092, 0.8897, 0.9694], ["O", 0.6127, 0.3011, 0.7402], ["O", 0.8942, 0.6217, 0.6382], ["Mg", 0.786, 0.5588, 0.477], ["Mg", 0.9092, 0.9652, 0.5182], ["Mg", 0.3024, 0.3994, 0.7665], ["O", 0.0778, 0.1046, 0.7075], ["Mg", 0.1871, 0.8172, 0.8383], ["O", 0.6707, 0.6032, 0.6953], ["Mg", 0.8236, 0.8123, 0.8566], ["O", 0.7232, 0.0401, 0.9582], ["Mg", 0.4117, 0.9101, 0.6645], ["Mg", 0.9497, 0.5061, 0.8718], ["O", 0.7488, 0.3116, 0.5822], ["Mg", 0.0534, 0.645, 0.7378], ["Mg", 0.9352, 0.6509, 0.5767], ["O", 0.7955, 0.7746, 0.7992], ["Mg", 0.6836, 0.9773, 0.6929], ["O", 0.2911, 0.8823, 0.5328], ["Mg", 0.2033, 0.5843, 0.8249], ["Mg", 0.2143, 0.7167, 0.5335], ["O", 0.245, 0.9096, 0.6813], ["Mg", 0.644, 0.1182, 0.8577], ["O", 0.5555, 0.0345, 0.803], ["O", 0.9675, 0.8039, 0.5407], ["Mg", 0.2514, 0.8112, 0.7399], ["N", 0.4948, 0.1219, 0.548], ["O", 0.9869, 0.9139, 0.6322], ["O", 0.0914, 0.6038, 0.8742], ["O", 0.5198, 0.7792, 0.8332], ["Mg", 0.2647, 0.0919, 0.8008], ["Mg", 0.0966, 0.2189, 0.4983], ["O", 0.1895, 0.5023, 0.9553], ["Mg", 0.6932, 0.6354, 0.9203], ["Mg", 0.9586, 0.4314, 0.7823], ["Mg", 0.127, 0.0129, 0.6545], ["Mg", 0.2637, 0.4462, 0.4751], ["N", 0.2452, 0.9831, 0.8513], ["O", 0.8698, 0.2849, 0.7682], ["O", 0.7288, 0.9482, 0.8733]]}, "structure_after_r2scan": {"lattice_angstrom": [[11.106, 0.0, 0.0], [0.0, 11.106, 0.0], [0.0, 0.0, 32.653]], "sites_fractional": [["Si", 0.0156, 0.0121, 0.4245], ["Ge", 0.232, 0.2105, 0.4247], ["Si", 0.9933, 0.4639, 0.4391], ["Ge", 0.241, 0.7749, 0.4254], ["Si", 0.471, 0.9549, 0.4265], ["Ge", 0.7586, 0.275, 0.4293], ["Si", 0.5138, 0.5191, 0.425], ["Ge", 0.7328, 0.7311, 0.4213], ["Si", 0.1185, 0.3676, 0.3864], ["Ge", 0.3887, 0.1159, 0.3853], ["Si", 0.1126, 0.8789, 0.3787], ["Ge", 0.369, 0.6271, 0.3852], ["Si", 0.6158, 0.3755, 0.384], ["Ge", 0.8741, 0.1285, 0.3866], ["Si", 0.6104, 0.8668, 0.3819], ["Ge", 0.8915, 0.612, 0.3843], ["Si", 0.999, 0.2484, 0.341], ["Ge", 0.2498, 0.0011, 0.3401], ["Si", 0.9973, 0.7463, 0.3392], ["Ge", 0.2428, 0.4958, 0.3422], ["Si", 0.5017, 0.2471, 0.341], ["Ge", 0.744, 0.9993, 0.3425], ["Si", 0.4952, 0.744, 0.3391], ["Ge", 0.747, 0.5008, 0.3411], ["Si", 0.1223, 0.125, 0.2976], ["Ge", 0.3778, 0.375, 0.2976], ["Si", 0.1223, 0.625, 0.2976], ["Ge", 0.3778, 0.875, 0.2976], ["Si", 0.6223, 0.125, 0.2976], ["Ge", 0.8778, 0.375, 0.2976], ["Si", 0.6223, 0.625, 0.2976], ["Ge", 0.8778, 0.875, 0.2976], ["Si", 0.0027, 0.0, 0.2551], ["Ge", 0.2472, 0.25, 0.2551], ["Si", 0.0027, 0.5, 0.2551], ["Ge", 0.2472, 0.75, 0.2551], ["Si", 0.5027, 0.0, 0.2551], ["Ge", 0.7472, 0.25, 0.2551], ["Si", 0.5027, 0.5, 0.2551], ["Ge", 0.7472, 0.75, 0.2551], ["Si", 0.1223, 0.375, 0.2126], ["Ge", 0.3778, 0.125, 0.2126], ["Si", 0.1223, 0.875, 0.2126], ["Ge", 0.3778, 0.625, 0.2126], ["Si", 0.6223, 0.375, 0.2126], ["Ge", 0.8778, 0.125, 0.2126], ["Si", 0.6223, 0.875, 0.2126], ["Ge", 0.8778, 0.625, 0.2126], ["Si", 0.0027, 0.25, 0.1701], ["Ge", 0.2472, 0.0, 0.1701], ["Si", 0.0027, 0.75, 0.1701], ["Ge", 0.2472, 0.5, 0.1701], ["Si", 0.5027, 0.25, 0.1701], ["Ge", 0.7472, 0.0, 0.1701], ["Si", 0.5027, 0.75, 0.1701], ["Ge", 0.7472, 0.5, 0.1701], ["Si", 0.1223, 0.125, 0.1275], ["Ge", 0.3778, 0.375, 0.1275], ["Si", 0.1223, 0.625, 0.1275], ["Ge", 0.3778, 0.875, 0.1275], ["Si", 0.6223, 0.125, 0.1275], ["Ge", 0.8778, 0.375, 0.1275], ["Si", 0.6223, 0.625, 0.1275], ["Ge", 0.8778, 0.875, 0.1275], ["Si", 0.0101, 0.0001, 0.0842], ["Ge", 0.2453, 0.2458, 0.0848], ["Si", 0.0019, 0.5044, 0.0849], ["Ge", 0.2516, 0.7492, 0.0827], ["Si", 0.5135, 0.9947, 0.0842], ["Ge", 0.7515, 0.2418, 0.0857], ["Si", 0.4969, 0.5087, 0.0851], ["Ge", 0.7494, 0.7465, 0.0829], ["Si", 0.1145, 0.3731, 0.0441], ["Ge", 0.3896, 0.1276, 0.0437], ["Si", 0.1348, 0.8834, 0.0388], ["Ge", 0.3915, 0.6427, 0.0358], ["Si", 0.6192, 0.3729, 0.0489], ["Ge", 0.8884, 0.1235, 0.0411], ["Si", 0.6146, 0.8556, 0.0384], ["Ge", 0.8924, 0.6317, 0.0368], ["Si", 0.9746, 0.2795, 0.999], ["Ge", 0.2927, 0.9926, 0.9957], ["Si", 0.002, 0.7855, 0.9933], ["Ge", 0.2563, 0.4902, 0.0052], ["Si", 0.4798, 0.2822, 0.0037], ["Ge", 0.7736, 0.9671, 0.0056], ["Si", 0.463, 0.7531, 0.9692], ["Ge", 0.7556, 0.4781, 0.0065], ["O", 0.5069, 0.0257, 0.6957], ["Mg", 0.4378, 0.8532, 0.5014], ["O", 0.327, 0.1812, 0.6671], ["O", 0.3605, 0.5037, 0.814], ["Mg", 0.8309, 0.0413, 0.9077], ["O", 0.5473, 0.9719, 0.4691], ["O", 0.6124, 0.5383, 0.7832], ["Mg", 0.8063, 0.219, 0.533], ["Mg", 0.8333, 0.512, 0.691], ["Mg", 0.4905, 0.1179, 0.6435], ["O", 0.9684, 0.2785, 0.5403], ["Mg", 0.967, 0.4591, 0.5224], ["Mg", 0.6048, 0.9451, 0.9228], ["O", 0.7563, 0.8295, 0.6725], ["O", 0.0814, 0.396, 0.476], ["Mg", 0.7146, 0.68, 0.6406], ["Mg", 0.5724, 0.4809, 0.7288], ["Mg", 0.7704, 0.6005, 0.7979], ["Mg", 0.9357, 0.3524, 0.5966], ["Mg", 0.3974, 0.1702, 0.9178], ["Mg", 0.5375, 0.729, 0.7076], ["Mg", 0.9453, 0.9823, 0.7245], ["Mg", 0.4426, 0.4012, 0.8537], ["O", 0.2814, 0.267, 0.476], ["O", 0.0468, 0.2407, 0.6272], ["Mg", 0.2338, 0.2774, 0.6287], ["Mg", 0.968, 0.824, 0.7898], ["Mg", 0.5145, 0.7547, 0.5978], ["Mg", 0.3214, 0.6002, 0.6971], ["O", 0.0766, 0.7508, 0.9521], ["N", 0.8845, 0.568, 0.7478], ["O", 0.9602, 0.0001, 0.7838], ["Mg", 0.7038, 0.7312, 0.5343], ["Mg", 0.9731, 0.7617, 0.668], ["O", 0.1579, 0.7253, 0.5939], ["Mg", 0.1239, 0.5666, 0.63], ["O", 0.8882, 0.8723, 0.9794], ["O", 0.5581, 0.5062, 0.8881], ["O", 0.401, 0.4535, 0.7138], ["Mg", 0.6182, 0.9959, 0.5791], ["O", 0.9971, 0.8446, 0.8524], ["Mg", 0.1802, 0.953, 0.4895], ["Mg", 0.1661, 0.3552, 0.9251], ["N", 0.1464, 0.6549, 0.6847], ["N", 0.3506, 0.8803, 0.4458], ["O", 0.273, 0.5502, 0.5241], ["Mg", 0.616, 0.0951, 0.5009], ["N", 0.7663, 0.2199, 0.896], ["Mg", 0.4787, 0.9691, 0.7526], ["O", 0.9538, 0.809, 0.7264], ["O", 0.8412, 0.3433, 0.9858], ["O", 0.8356, 0.6652, 0.8927], ["Mg", 0.4652, 0.6409, 0.7948], ["O", 0.1922, 0.0269, 0.6013], ["Mg", 0.7078, 0.2211, 0.9536], ["O", 0.8164, 0.459, 0.8331], ["O", 0.6684, 0.5099, 0.962], ["O", 0.6203, 0.8537, 0.7425], ["N", 0.1234, 0.1013, 0.4476], ["Mg", 0.9936, 0.1674, 0.7715], ["Mg", 0.45, 0.6765, 0.8807], ["Mg", 0.3451, 0.0066, 0.5723], ["N", 0.3973, 0.6461, 0.9413], ["O", 0.7771, 0.7494, 0.4747], ["O", 0.2871, 0.7027, 0.8641], ["O", 0.0405, 0.4946, 0.579], ["Mg", 0.8055, 0.9247, 0.6244], ["O", 0.5839, 0.2931, 0.8328], ["O", 0.5915, 0.7789, 0.9423], ["O", 0.3056, 0.9685, 0.7609], ["O", 0.6927, 0.8228, 0.5881], ["Mg", 0.2342, 0.7704, 0.6462], ["O", 0.6842, 0.0699, 0.6305], ["O", 0.5866, 0.5872, 0.6105], ["O", 0.8287, 0.3332, 0.6736], ["Mg", 0.7631, 0.2436, 0.7244], ["Mg", 0.0941, 0.1549, 0.5751], ["O", 0.4982, 0.414, 0.5569], ["O", 0.0427, 0.2547, 0.9565], ["Mg", 0.2195, 0.6402, 0.9199], ["O", 0.6342, 0.5968, 0.4408], ["O", 0.9988, 0.0698, 0.896], ["N", 0.3428, 0.2238, 0.7617], ["O", 0.3105, 0.3094, 0.8868], ["Mg", 0.7808, 0.7456, 0.7305], ["Mg", 0.9982, 0.7331, 0.8997], ["O", 0.7133, 0.2294, 0.4795], ["Mg", 0.2122, 0.4444, 0.5663], ["O", 0.0631, 0.0433, 0.5299], ["O", 0.9678, 0.5796, 0.4709], ["Mg", 0.0839, 0.8929, 0.579], ["Mg", 0.4525, 0.5542, 0.5221], ["O", 0.044, 0.3638, 0.8812], ["Mg", 0.1659, 0.0279, 0.9073], ["O", 0.5313, 0.2403, 0.9588], ["Mg", 0.701, 0.373, 0.7926], ["O", 0.2759, 0.4559, 0.6228], ["Mg", 0.5671, 0.2644, 0.576], ["O", 0.5003, 0.0518, 0.8917], ["O", 0.5151, 0.7211, 0.5332], ["Mg", 0.6949, 0.3776, 0.874], ["Mg", 0.5091, 0.2087, 0.7856], ["Mg", 0.9566, 0.2047, 0.6769], ["O", 0.1072, 0.1785, 0.814], ["O", 0.4382, 0.4822, 0.4658], ["O", 0.956, 0.9292, 0.4607], ["Mg", 0.6762, 0.4823, 0.5719], ["O", 0.1361, 0.7353, 0.7852], ["O", 0.4646, 0.9416, 0.6104], ["Mg", 0.0401, 0.0258, 0.8388], ["Mg", 0.6414, 0.8742, 0.8048], ["Mg", 0.4908, 0.4879, 0.946], ["O", 0.2682, 0.083, 0.9508], ["O", 0.1291, 0.4434, 0.7934], ["O", 0.1542, 0.7634, 0.4741], ["Mg", 0.4274, 0.28, 0.7067], ["Mg", 0.1591, 0.3224, 0.8395], ["O", 0.5396, 0.2925, 0.637], ["O", 0.2309, 0.2686, 0.5629], ["O", 0.3863, 0.3886, 0.9873], ["Mg", 0.9701, 0.7547, 0.4799], ["O", 0.7577, 0.0464, 0.5373], ["Mg", 0.3726, 0.2463, 0.5272], ["Mg", 0.2617, 0.0961, 0.7188], ["Mg", 0.9484, 0.2388, 0.9024], ["O", 0.8199, 0.0915, 0.7032], ["Mg", 0.4603, 0.4582, 0.6196], ["O", 0.3938, 0.7042, 0.7421], ["Mg", 0.7138, 0.2455, 0.6384], ["N", 0.802, 0.5632, 0.539], ["Mg", 0.4217, 0.9457, 0.8499], ["O", 0.418, 0.7343, 0.6574], ["O", 0.8559, 0.3997, 0.4481], ["O", 0.3994, 0.8879, 0.9721], ["O", 0.6071, 0.3029, 0.7411], ["O", 0.8881, 0.6228, 0.6389], ["Mg", 0.783, 0.5586, 0.4774], ["Mg", 0.9058, 0.9644, 0.5183], ["Mg", 0.2971, 0.4035, 0.7677], ["O", 0.0725, 0.1073, 0.7085], ["Mg", 0.183, 0.8205, 0.8394], ["O", 0.6653, 0.6045, 0.6965], ["Mg", 0.8203, 0.811, 0.8577], ["O", 0.7226, 0.0378, 0.9583], ["Mg", 0.4065, 0.9119, 0.6652], ["Mg", 0.9438, 0.5072, 0.8729], ["O", 0.7457, 0.3117, 0.5827], ["Mg", 0.0493, 0.6452, 0.7385], ["Mg", 0.9294, 0.6498, 0.5768], ["O", 0.7913, 0.7745, 0.8006], ["Mg", 0.6791, 0.9787, 0.6934], ["O", 0.289, 0.8836, 0.5331], ["Mg", 0.1972, 0.587, 0.8264], ["Mg", 0.2132, 0.7169, 0.5337], ["O", 0.24, 0.9131, 0.6825], ["Mg", 0.6355, 0.1202, 0.8581], ["O", 0.5502, 0.0377, 0.8042], ["O", 0.9643, 0.8026, 0.5411], ["Mg", 0.246, 0.8149, 0.7413], ["N", 0.4918, 0.121, 0.5486], ["O", 0.9834, 0.9139, 0.6333], ["O", 0.0861, 0.6035, 0.8762], ["O", 0.5136, 0.7815, 0.8347], ["Mg", 0.2598, 0.0952, 0.8019], ["Mg", 0.0921, 0.2202, 0.4974], ["O", 0.1882, 0.4993, 0.9564], ["Mg", 0.6881, 0.6375, 0.9222], ["Mg", 0.9526, 0.4327, 0.7826], ["Mg", 0.1231, 0.0159, 0.6549], ["Mg", 0.2597, 0.4468, 0.4742], ["N", 0.2398, 0.9867, 0.8528], ["O", 0.8641, 0.2857, 0.7693], ["O", 0.7227, 0.9469, 0.8731]]}, "definitions": "The barrier for holes is the channel's valence edge less the insulator's, and that for electrons is the insulator's conduction edge less the channel's. By our own rule, the glass's valence edge passes over one filled level for every 20 anions, which in oxides usually puts it 0.2 to 0.7 eV under the highest, and with nitrogen can put it further. Its conduction edge passes over up to as many empty levels that are spread over fewer than ten atoms.", "run_times": ["r²SCAN and HSE06 on the channel's crystal in our DFT code (8 atoms): 40 s on 16 vCPUs (AMD EPYC).", "melt, quench and vibrations of the glass with PET-MAD, 6 runs (133 atoms): 2,557 to 3,021 s each on 4 vCPUs (AMD EPYC).", "r²SCAN relaxation of the glass in our DFT code, 6 runs (133 atoms): 213 to 528 s each on 16 vCPUs (AMD EPYC).", "levels of the glass in our DFT code, once with HSE06 and twice with dielectric-dependent PBE0, 6 runs (133 atoms): 305 to 602 s each on 16 vCPUs (AMD EPYC).", "melt and quench of the insulator on the channel with PET-MAD, 10 runs (261 atoms): 1,072 to 2,346 s each on 16 vCPUs (AMD EPYC, Intel Xeon).", "r²SCAN relaxation of the stack in our DFT code, 10 runs (261 atoms): 134 to 624 s each on 16 vCPUs (AMD EPYC, Intel Xeon)."]}